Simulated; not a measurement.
{"formula": "C10H32CoN6O16S2", "space_group": "P-1", "property": "band gap", "method": {"name": "HSE06, without phonons or spin–orbit coupling", "program": "dft", "known_error": "In our tests on 44 magnetic insulators of 3d metals, HSE06 missed the measured gap, mostly an edge of absorption, by 0.7 eV on average, and was usually too wide."}, "notes": ["Excitations within a partly filled d shell can absorb light far below this gap.", "Coordinates of k are in the reciprocal axes of the conventional cell.", "The remaining notes are on the crystal's structure and ground state.", "r²SCAN+U+rVV10 can choose the wrong magnetic order, or give one to a crystal that really has none."], "caution": "The crystal's structure or ground state is in some doubt; see the notes after the results.", "values": {"band_gap_eV": 3.57, "gap_type": "direct", "valence_top_at": "zone-boundary point k = (0.5, 0, 0.5)", "conduction_bottom_at": "zone-boundary point k = (0.5, 0, 0.5)", "least_direct_gap_eV": 3.57, "sizes_of_the_largest_moments_within_atomic_spheres_μB": {"Co": 2.66}}, "structure": {"cell": {"a": 6.376, "b": 7.64, "c": 12.722, "alpha": 81.19, "beta": 80.66, "gamma": 73.54}, "sites": [["N", "2i", 0.1336, 0.6968, 0.5309], ["N", "2i", 0.1505, 0.4046, 0.3651], ["N", "2i", 0.2259, 0.2066, 0.5185], ["H", "2i", 0.0409, 0.6995, 0.1365], ["H", "2i", 0.0427, 0.4785, 0.3126], ["H", "2i", 0.1097, 0.7289, 0.8792], ["H", "2i", 0.1462, 0.2247, 0.0968], ["H", "2i", 0.1278, 0.9743, 0.3011], ["H", "2i", 0.2414, 0.6218, 0.5853], ["H", "2i", 0.258, 0.7618, 0.1342], ["H", "2i", 0.2514, 0.8978, 0.7331], ["H", "2i", 0.3083, 0.4163, 0.3544], ["H", "2i", 0.3466, 0.4063, -0.0099], ["H", "2i", 0.3853, 0.7846, 0.4347], ["H", "2i", 0.3962, 0.0694, 0.7061], ["H", "2i", 0.385, 0.0879, 0.8892], ["H", "2i", 0.4326, 0.3846, 0.0997], ["H", "2i", 0.4388, 0.8821, 0.9435], ["H", "2i", 0.453, 0.9013, 0.6176], ["Co", "1a", 0, 0, 0], ["C", "2i", 0.0704, 0.8957, 0.3725], ["C", "2i", 0.083, 0.3049, 0.4514], ["C", "2i", 0.1532, 0.1044, 0.6034], ["C", "2i", 0.2109, 0.7936, 0.4431], ["C", "2i", 0.3215, 0.9849, 0.6698], ["O", "2i", 0.0225, 0.168, 0.1139], ["O", "2i", 0.14, 0.3978, 0.7759], ["O", "2i", 0.1463, 0.7582, 0.0905], ["O", "2i", 0.3204, 0.996, 0.934], ["O", "2i", 0.3522, 0.5438, 0.8593], ["O", "2i", 0.3619, 0.3258, 0.0577], ["O", "2i", 0.4316, 0.5123, 0.6686], ["O", "2i", 0.481, 0.7562, 0.1998], ["S", "2i", 0.3609, 0.424, 0.7756]], "relaxed_in": "r²SCAN+U+rVV10 (U = 2.3 eV on Co)", "starting_structure": "a measured one from the Crystallography Open Database"}, "ground_state": {"method": "r²SCAN+U+rVV10", "program": "dft", "energy_above_hull_meV_per_atom": 99, "band_gap_eV": 2.67, "magnetic_order": "ferromagnetic", "kind_of_order_is_decided_in_this_method": false}, "notes_on_the_results": {"notes": ["Both edges belong to the minority spin.", "The remaining notes are on the crystal's structure and ground state.", "The magnetic order is undecided, since the lowest states are too close to rank with confidence."]}, "run_times": {"this_property": ["HSE06 single point with band energies (67 atoms, 18 k-points, bands at 7 k-points, spin-polarised): 2.7 min on 32 vCPUs (Intel Xeon)."]}}